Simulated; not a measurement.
{"formula": "Ag2ZnSnS4", "space_group": "I-42m", "property": "shifts of the vibrations at Γ with pressure", "method": {"name": "harmonic modes at Γ, from force constants by perturbation theory in r²SCAN, in cells with 2% less and more volume, with the shape and atoms relaxed", "program": "The DFT code, with our own scripts for the modes and their slopes", "known_error": "In our tests on 14 insulators without moments, half of 62 measured slopes, all under 10 cm⁻¹ per GPa, were met within 0.4, and nine in ten within 1.1."}, "notes": ["A Grüneisen parameter is −d ln ν/d ln V, and a slope is that times the frequency over the bulk modulus, both at zero pressure and 0 K.", "Under 50 cm⁻¹ neither a Grüneisen parameter nor a slope counts as a value, since a small error in the forces can change them much.", "In our tests, two codes' Grüneisen parameters differed by up to 0.15 for lines above 170 cm⁻¹, and mostly by up to 0.4 for those from 90 to 150, and none under 90 was compared. For a line near 90 cm⁻¹ that pressure softens fast, they were −5.9 and −4.4.", "Polar modes are taken at their transverse frequencies.", "The values leave out spin–orbit coupling.", "The remaining notes are on the crystal's structure and ground state.", "A real form can lie above another if it is made at high pressure or temperature. DFT can also misrank two forms, as r²SCAN puts rutile above anatase, and hcp Co above bcc.", "r²SCAN puts Cu's and Ag's filled d levels too high, so such a compound's gap is typically 0.6 to 1.1 eV too narrow, and can close."], "caution": "The crystal's structure or ground state is in some doubt; see the notes after the results.", "values": {"highest_mode_slope_cm-1_per_GPa": 6.8, "highest_mode_gruneisen_parameter": 1.24, "least_gruneisen_parameter_of_modes_from_50_cm-1": -0.5, "modes": [{"frequency_cm-1": 44, "symmetry": "E", "allowed_in": "Raman and infrared", "gruneisen_parameter": null, "slope_cm-1_per_GPa": null, "kinetic_energy_and_motion": "Ag 50%, Sn 20%, Zn 19%"}, {"frequency_cm-1": 55, "symmetry": "E", "allowed_in": "Raman and infrared", "gruneisen_parameter": 0.5, "slope_cm-1_per_GPa": 0.4, "kinetic_energy_and_motion": "Ag 88%"}, {"frequency_cm-1": 55, "symmetry": "B1", "allowed_in": "Raman", "gruneisen_parameter": 0.1, "slope_cm-1_per_GPa": 0.1, "kinetic_energy_and_motion": "Ag 90%"}, {"frequency_cm-1": 88, "symmetry": "B2", "allowed_in": "Raman and infrared", "gruneisen_parameter": -0.5, "slope_cm-1_per_GPa": -0.7, "kinetic_energy_and_motion": "Zn 45%, Sn 40%"}, {"frequency_cm-1": 137, "symmetry": "B2", "allowed_in": "Raman and infrared", "gruneisen_parameter": 2.3, "slope_cm-1_per_GPa": 5.2, "kinetic_energy_and_motion": "Ag 58%, Zn 17%"}, {"frequency_cm-1": 148, "symmetry": "E", "allowed_in": "Raman and infrared", "gruneisen_parameter": 0.9, "slope_cm-1_per_GPa": 2.2, "kinetic_energy_and_motion": "Zn 52%, Sn 26%"}, {"frequency_cm-1": 187, "symmetry": "E", "allowed_in": "Raman and infrared", "gruneisen_parameter": 1.68, "slope_cm-1_per_GPa": 5.1, "kinetic_energy_and_motion": "S 84%"}, {"frequency_cm-1": 230, "symmetry": "A2", "allowed_in": "neither Raman nor infrared", "gruneisen_parameter": 1.65, "slope_cm-1_per_GPa": 6.1, "kinetic_energy_and_motion": "S 100%"}, {"frequency_cm-1": 267, "symmetry": "E", "allowed_in": "Raman and infrared", "gruneisen_parameter": 2.05, "slope_cm-1_per_GPa": 8.9, "kinetic_energy_and_motion": "S 84%; stretches Zn–S"}, {"frequency_cm-1": 271, "symmetry": "B1", "allowed_in": "Raman", "gruneisen_parameter": 1.57, "slope_cm-1_per_GPa": 6.9, "kinetic_energy_and_motion": "S 90%"}, {"frequency_cm-1": 286, "symmetry": "B2", "allowed_in": "Raman and infrared", "gruneisen_parameter": 1.81, "slope_cm-1_per_GPa": 8.4, "kinetic_energy_and_motion": "S 70%, Zn 26%; stretches Zn–S"}, {"frequency_cm-1": 290, "symmetry": "A1", "allowed_in": "Raman", "gruneisen_parameter": 1.5, "slope_cm-1_per_GPa": 7.0, "kinetic_energy_and_motion": "S 100%; stretches Zn–S"}, {"frequency_cm-1": 321, "symmetry": "E", "allowed_in": "Raman and infrared", "gruneisen_parameter": 1.21, "slope_cm-1_per_GPa": 6.3, "kinetic_energy_and_motion": "S 80%, Sn 20%; stretches Sn–S"}, {"frequency_cm-1": 323, "symmetry": "A1", "allowed_in": "Raman", "gruneisen_parameter": 1.11, "slope_cm-1_per_GPa": 5.8, "kinetic_energy_and_motion": "S 100%; stretches Sn–S"}, {"frequency_cm-1": 338, "symmetry": "B2", "allowed_in": "Raman and infrared", "gruneisen_parameter": 1.24, "slope_cm-1_per_GPa": 6.8, "kinetic_energy_and_motion": "S 80%, Sn 20%; stretches Sn–S"}], "bulk_modulus_GPa": 62, "percent_change_of_axes_for_1_percent_of_volume": {"a": 0.39, "c": 0.23}}, "structure": {"cell": {"a": 5.482, "c": 12.202}, "sites": [["Ag", "4d", 0, 0.5, 0.25], ["Zn", "2a", 0, 0, 0], ["Sn", "2b", 0, 0, 0.5], ["S", "8i", 0.2442, 0.2442, 0.1145]], "relaxed_in": "r²SCAN", "starting_structure": "a calculated one from the Materials Project"}, "ground_state": {"method": "r²SCAN", "program": "dft", "energy_above_hull_meV_per_atom": 20, "magnetic_order": "none"}, "notes_on_the_results": {"notes": ["A separate calculation of its harmonic spectrum, by frozen waves, found no imaginary mode at its own wavevectors.", "The remaining notes are on the crystal's structure and ground state.", "The crystal lies 20 meV per atom above another structure of this formula, one from Alexandria in space group I-4."]}, "run_times": {"this_property": ["r²SCAN relaxation in a fixed cell, 5 runs (8 atoms, 200 k-points): from 16 s (1 step) to 25 s (3 steps) on 4 vCPUs (AMD EPYC), summing to 99 s.", "r²SCAN DFPT Γ-point phonons with their ground state, 4 runs (8 atoms): from 26 s (200 k-points) to 78 s (864 k-points) on 16 vCPUs (AMD EPYC), summing to 4.1 min.", "Together these used 72 vCPU-minutes."]}}